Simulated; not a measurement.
{"formula": "LaPd2Sn2", "space_group": "P2_1/m", "property": "orbital make-up of the electronic states", "method": {"name": "r²SCAN, with Löwdin's projections of the states", "program": "our DFT code", "known_error": "In our tests on 61 crystals, our DFT code and VASP agreed within 0.05 eV on a centre and 1 point on a share nine times in ten, but another choice of orbitals often changes a share by 10 to 60% of itself, and typically moves a centre by 0.1 eV, or by 0.3 for an early metal's d and 0.7 for a metal's p."}, "notes": ["Our DFT code projects the states on free atoms' orbitals, made orthogonal by Löwdin's method, and our own script averages over energy, so counts and shares are approximate.", "A shell's centre is the mean energy of the middle 80% of its filled states, over all its element's atoms, and its marks are the means around their 10% and 90% points. Its count includes its share of the bonds, so a formally empty shell has one too.", "Energies are from the Fermi level, and states are counted down to −12 eV, or −17 for La 5d, Sn 5s and Sn 5p. A shell may have gaps between its marks, so its centre is a mean and needn't be a level. Weight in a distant band can pull a mark far out, and the centre too.", "Densities of states are of both spins, and are converged to about 5%, except beside narrow peaks and in dips. Those at the Fermi level are averaged over about 0.1 eV, so beside a steep edge they take in its tail.", "The rest of the states lies in shells that aren't named, such as most elements' outer s, or in no orbital, as between the atoms. Most metals' empty p shells aren't projected on, so their neighbours' counts and shares take in part of that weight.", "The d shell of La is wide enough to take in part of the neighbours' states, so its weight in the filled states and at the Fermi level can be too high.", "The f shell of La is empty in the free atom, so its count is mixed in from other states, and its weight in the filled states and at the Fermi level depends much on the projection.", "These states are calculated without spin–orbit coupling, which would split Sn 5p."], "structure": {"cell": {"a": 4.653, "b": 4.635, "c": 10.566, "beta": 91.2}, "sites": [["La", "2e", 0.2397, 0.25, 0.244], ["Pd", "2e", 0.2564, 0.25, 0.6287], ["Pd", "2e", 0.7867, 0.25, 0.0009], ["Sn", "2e", 0.2778, 0.25, 0.877], ["Sn", "2e", 0.7506, 0.25, 0.5002]], "relaxed_in": "r²SCAN", "starting_structure": "a calculated one from the Alexandria database"}, "values": {"filled_shells": {"La 5d": {"electrons_per_atom": 2.0, "centre_eV": -2.17, "lower_mark_eV": -6.6, "upper_mark_eV": -0.3}, "La 4f": {"electrons_per_atom": 0.2, "centre_eV": -1.69, "lower_mark_eV": -4.6, "upper_mark_eV": -0.2}, "Pd 4d": {"electrons_per_atom": 9.3, "centre_eV": -3.37, "lower_mark_eV": -4.6, "upper_mark_eV": -2.0}, "Sn 5s": {"electrons_per_atom": 1.4, "centre_eV": -7.66, "lower_mark_eV": -9.3, "upper_mark_eV": -2.5}, "Sn 5p": {"electrons_per_atom": 2.7, "centre_eV": -2.85, "lower_mark_eV": -5.4, "upper_mark_eV": -0.5}}, "states_at_the_fermi_level_per_eV_per_atom": 0.53, "mean_states_per_eV_per_atom_in_ranges_from_the_fermi_level": {"−1.5 to 0 eV": 0.58, "−0.3 to 0 eV": 0.53, "0 to 0.3 eV": 0.49, "0 to 1.5 eV": 0.44}, "shares_at_the_fermi_level_percent": {"Sn 5p": 35, "La 5d": 31, "Pd 4d": 19, "Sn 5s": 4, "La 4f": 4, "the rest": 6}, "states_at_the_fermi_level_per_eV_per_atom_of_its_element": {"La 5d": 0.83, "La 4f": 0.1, "Pd 4d": 0.26, "Sn 5s": 0.055, "Sn 5p": 0.46}}, "ground_state": {"method": "r²SCAN", "program": "our DFT code", "energy_above_hull_meV_per_atom": 0, "magnetic_order": "none"}, "notes_on_the_results": {"notes": ["Within 1.5 eV of the Fermi level the density of states, per eV and atom and averaged over about 0.1 eV, is highest (0.69) at −0.90 eV. Within 1.5 eV of the Fermi level it is lowest (0.29) at +1.20 eV."]}, "run_times": {"this_property": ["Our DFT code, r²SCAN single point with density of states (10 atoms, 256 k-points, 1,372-point k-mesh for the density of states): 47 s on 16 vCPUs (AMD EPYC)."]}}